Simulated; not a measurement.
{"subject": "Segregation of Ti to the coincidence interface of Mo(110) with N-terminated wurtzite AlN(000-1)", "series": ["Guests at the coincidence interface of Mo(110) with N-terminated wurtzite AlN(000-1), in which the guest changes", "Ti at the interfaces of Mo (bcc), in which the other material or the faces that meet changes"], "method": "Plane-wave PAW r²SCAN, at a cutoff of 510 eV, with no spin–orbit coupling, zero-point energy or entropy. The periodic cell has 152 sites and one guest for every 0.84 nm² of the interface, 8.2 Å from its images. Its size is fixed, and its second interface, whose atoms are held, is 13.3 Å away across the Mo. The learned potential PET-MAD proposed forms at the interface from 27 starts. r²SCAN relaxed 7 of those forms, mostly the likeliest to be lowest. The perfect crystal, in a cell of 128 sites, was searched likewise. The starts had the guest both on sites and in holes, and an atom that it replaces goes to the perfect crystal. A guest beside a vacancy wasn't tried, and a large one may lie lower there. Nor was it tried on the sites of the AlN or inside that, where it may lie lower. Relaxations ran to 0.015 eV/Å, looser than the program's default, on 5 k-points with a Gaussian smearing of 0.25 eV. Each energy is a single point on 30 k-points, at a smearing of 0.15 eV, with a search for lower electronic states, extrapolated to no smearing. In those the program solves a few k-points and interpolates to the rest, which isn't its default, and the search's trials take a coarser mesh. The other cells' meshes are about as dense. The other methods are such single points on r²SCAN's lowest structures, scaled to their own volume of Mo: PBEsol (480 eV, lengths × 0.9932) and RPBE (480 eV, lengths × 1.008). Neighbours are an element's atoms up to 1.25 times as far as its nearest. A segregation energy is a form's energy less that of the guest's lowest form in the perfect crystal, so a negative one means that the interface binds it. Whether the guest would dissolve or precipitate isn't tested.", "known_errors": "In our tests on 6 cases at interfaces, twice the area moved the lowest segregation energy by 0.04 eV on average (8% of the mean size, and at most 0.11 eV), and the change in the work of separation by 0.07 eV on average (8% of the mean size, and at most 0.18 eV). Harder searches on other potentials found a form over 0.05 eV lower, in the bulk or at the interface, in none of 20 random cases, and on the faces in 4 of 20. None of those tests had a compound wire or SiO2. ", "lab_check": "Too few measurements could be compared to pass or fail our segregation energies at interfaces. Against the only one, a loosely measured enthalpy at Al's interface with Al₂O₃, r²SCAN bound the guest too weakly, by 57% of the measured size.", "clean_interface": {"method": "r²SCAN", "surface_cells_of_wire_and_partner": [6, 5], "angle_between_their_shortest_lattice_vectors_deg": 19.5, "wire_strain_percent": 0, "partner_principal_strains_percent": [1.4, -0.6], "wire_thickness_A": 13.3, "partner_thickness_A": 10.4, "wire_atoms_in_a_full_layer": 12, "wire_atoms_added_at_the_interface": 0, "wires_outer_layers": [{"atoms": 12, "spacing_from_the_partners_first_layer_A": 2.01}], "pairs_across_the_interface": {"Mo-Al": {"shortest_A": 2.73, "within_3.3_A": {"pairs_per_nm2": 21.4, "mean_A": 2.97}}, "Mo-N": {"shortest_A": 2.14, "within_2.7_A": {"pairs_per_nm2": 21.4, "mean_A": 2.39}}}, "work_of_separation_J_m2": 4.03, "work_of_parting_one_layer_within_the_wire_J_m2": 5.54, "found_by": "learned potentials' searches over translations and the number of the wire's atoms, with the lowest forms relaxed in r²SCAN. The orientation and termination were chosen, and the interface was kept sharp."}, "in_the_perfect_crystal": [{"form": "in place of Mo", "r²SCAN": {"site_without_the_guest": {"neighbours": "14 Mo at a mean 2.91 Å", "Voronoi_volume_A3": 15.6}, "guest_to_neighbours_A": {"Mo": [2.74, 2.74, 2.74, 2.74, 2.74, 2.74, 2.74, 2.74, 3.14, 3.14, 3.14, 3.14, 3.14, 3.14]}, "guest_Voronoi_volume_A3": 15.8, "largest_move_of_the_host_A": 0.01, "guest_Bader_charge_e": 1.21}}], "at_the_interface": [{"form": "in place of Mo, 1.0 Å from the plane", "such_places_per_nm2": 2.37, "r²SCAN": {"site_without_the_guest": {"neighbours": "2 N at a mean 2.50 Å, 10 Mo at a mean 2.88 Å and 2 Al at a mean 3.09 Å", "Voronoi_volume_A3": 14.8}, "guest_to_neighbours_A": {"N": [2.27, 2.41], "Al": [2.71, 3.29], "Mo": [2.73, 2.73, 2.78, 2.79, 2.82, 2.84, 3.08, 3.12, 3.17, 3.22]}, "guest_Voronoi_volume_A3": 14.8, "largest_move_of_the_host_A": 0.06, "guest_Bader_charge_e": 1.28, "segregation_energy_eV": -0.62}}, {"form": "in place of Mo, 1.0 Å from the plane", "such_places_per_nm2": 2.37, "r²SCAN": {"site_without_the_guest": {"neighbours": "2 N at a mean 2.58 Å, 10 Mo at a mean 2.89 Å and 3 Al at a mean 3.22 Å", "Voronoi_volume_A3": 15.0}, "guest_to_neighbours_A": {"N": [2.2, 2.56], "Mo": [2.69, 2.71, 2.82, 2.83, 2.84, 2.89, 3.07, 3.19, 3.24, 3.24], "Al": [2.83, 3.04, 3.35]}, "guest_Voronoi_volume_A3": 15.0, "largest_move_of_the_host_A": 0.1, "guest_Bader_charge_e": 1.29, "segregation_energy_eV": -0.56}}, {"form": "in place of Mo, 1.0 Å from the plane", "such_places_per_nm2": 2.37, "r²SCAN": {"site_without_the_guest": {"neighbours": "2 N at a mean 2.47 Å, 9 Mo at a mean 2.85 Å and 1 Al at a mean 2.73 Å", "Voronoi_volume_A3": 14.8}, "guest_to_neighbours_A": {"N": [2.34, 2.38], "Mo": [2.66, 2.7, 2.74, 2.77, 2.81, 2.87, 3.09, 3.11, 3.25], "Al": [2.67]}, "guest_Voronoi_volume_A3": 14.8, "largest_move_of_the_host_A": 0.06, "guest_Bader_charge_e": 1.25, "segregation_energy_eV": -0.53}}, {"form": "in place of Mo, 1.0 Å from the plane (the tightest site)", "such_places_per_nm2": 2.37, "r²SCAN": {"site_without_the_guest": {"neighbours": "2 N at a mean 2.46 Å, 10 Mo at a mean 2.87 Å and 1 Al at a mean 2.76 Å", "Voronoi_volume_A3": 14.7}, "guest_to_neighbours_A": {"N": [2.35, 2.38], "Mo": [2.68, 2.68, 2.75, 2.77, 2.85, 2.88, 3.0, 3.15, 3.15, 3.18], "Al": [2.72]}, "guest_Voronoi_volume_A3": 14.8, "largest_move_of_the_host_A": 0.08, "guest_Bader_charge_e": 1.26, "segregation_energy_eV": -0.39}}, {"form": "in place of Mo, 1.0 Å from the plane", "such_places_per_nm2": 2.37, "r²SCAN": {"site_without_the_guest": {"neighbours": "1 N at a mean 2.19 Å, 9 Mo at a mean 2.84 Å and 3 Al at a mean 3.22 Å", "Voronoi_volume_A3": 15.1}, "guest_to_neighbours_A": {"N": [2.06], "Mo": [2.7, 2.71, 2.77, 2.79, 2.8, 2.83, 3.12, 3.18, 3.23, 3.28]}, "guest_Voronoi_volume_A3": 15.2, "largest_move_of_the_host_A": 0.06, "guest_Bader_charge_e": 1.25, "segregation_energy_eV": -0.3}}, {"form": "in place of Mo, 1.0 Å from the plane", "such_places_per_nm2": 2.37, "r²SCAN": {"site_without_the_guest": {"neighbours": "1 N at a mean 2.14 Å and 10 Mo at a mean 2.88 Å", "Voronoi_volume_A3": 15.0}, "guest_to_neighbours_A": {"N": [2.01], "Mo": [2.73, 2.75, 2.78, 2.78, 2.78, 2.86, 3.02, 3.14, 3.17, 3.26]}, "guest_Voronoi_volume_A3": 15.2, "largest_move_of_the_host_A": 0.04, "guest_Bader_charge_e": 1.29, "segregation_energy_eV": -0.27}}, {"form": "in place of Mo, 3.2 Å from the plane (the roomiest site)", "such_places_per_nm2": 2.37, "r²SCAN": {"site_without_the_guest": {"neighbours": "14 Mo at a mean 2.90 Å", "Voronoi_volume_A3": 15.6}, "guest_to_neighbours_A": {"Mo": [2.71, 2.73, 2.73, 2.73, 2.74, 2.74, 2.78, 2.8, 3.06, 3.08, 3.13, 3.13, 3.15, 3.17]}, "guest_Voronoi_volume_A3": 15.7, "largest_move_of_the_host_A": 0.02, "guest_Bader_charge_e": 1.21, "segregation_energy_eV": 0.14}}], "lowest_form": {"segregation_energy_eV": {"r²SCAN": -0.62, "PBEsol": -0.58, "RPBE": -0.56}, "agreement": "The methods agree on the sign. In r²SCAN, PBEsol and RPBE the interface binds the guest. They span 0.06 eV, or 10% of the largest."}, "cohesion": {"method": "The cell is parted between its two materials by 13 Å of vacuum, with a dipole correction, and relaxed. The change in the work of separation is the guest's energy on the faces less that in its lowest form at the interface (Rice and Wang's measure), so a positive one strengthens it and a negative one embrittles it. This is ideal brittle parting, with no plasticity, and it matters only as far as the guest gathers there. r²SCAN relaxed 4 of the potential's forms on the faces. The two materials stay joined at the cell's second interface.", "lab_check": "This sort missed its lab check, of the sign of a guest's effect on adhesion. With the guest in the lowest form that counted on either face, r²SCAN (in some cases r²SCAN+rVV10) had the right sign in 12 of 13 cases where it lowers a measured adhesion, and in 6 of 11 where it raises one (3 of 11 before we found values on oxides' faces unsound, and stopped counting them). With the guest kept on the wire's face those were 9 of 13 and 9 of 11. Most of the measurements are loose, and a bare face can be far more reactive than a real one.", "doubts": ["Some of these results are doubtful; see the notes after them."], "with_the_guest_on_the_face_of_the_wire": {"form": "in place of Mo, in the outermost plane of the face of Mo", "r²SCAN": {"site_without_the_guest": {"neighbours": "10 Mo at a mean 2.87 Å"}, "guest_to_neighbours_A": {"Mo": [2.74, 2.74, 2.76, 2.76, 2.77, 2.77, 3.13, 3.13, 3.13, 3.13]}, "largest_move_of_the_host_A": 0.04, "guest_Bader_charge_e": 1.06, "change_in_work_function_eV": -0.02, "segregation_energy_eV": -0.08}, "change_in_work_of_separation_eV_per_guest": {"r²SCAN": 0.53, "PBEsol": 0.49, "RPBE": 0.49}}, "with_the_guest_on_the_face_of_the_other_material": {"form": "added, 1.1 Å beyond the outermost plane of the face of AlN", "r²SCAN": {"guest_to_neighbours_A": {"N": [1.85, 1.86, 1.87]}, "largest_move_of_the_host_A": 0.35, "guest_Bader_charge_e": 1.89, "change_in_work_function_eV": -1.26}}, "notes_on_the_results": {"doubts": ["In r²SCAN, PBEsol and RPBE, on the faces, the cell without the guest is magnetic, and the guest can change its moments."]}}, "structure": {"about": "The lowest form at the interface, relaxed in r²SCAN, in Å, from the guest outwards. The interface is normal to z.", "cell": [[-2.729, 7.718, 0.0], [-10.914, 0.0, 0.0], [-1.044, -0.661, 23.784]], "atoms": "Ti 0.00 0.00 0.00; N -1.32 -0.56 1.76; N 1.43 0.94 1.70; Al -0.39 0.98 2.50; Mo -2.72 0.09 -0.16; Mo 1.04 -2.52 -0.15; Mo -0.90 -1.26 -2.32; Mo 2.78 0.09 -0.16; Mo 0.87 1.33 -2.33; Mo -1.03 2.64 -0.13; Mo 1.65 2.60 -0.13; Mo -1.74 -2.58 -0.13; Mo 1.82 -1.22 -2.29; Mo -1.85 1.32 -2.28; N 1.39 -2.15 1.98; Al -0.41 -2.14 2.46; Al 2.32 -0.61 2.47; N -1.28 2.51 2.01; Al -3.12 -0.61 2.47; Al 2.38 2.50 2.50; N -1.32 -3.70 1.86; N -3.99 0.96 1.75; Mo -3.62 -1.23 -2.29; Mo 3.60 1.33 -2.30; N -0.36 0.94 4.37; Mo 3.71 -2.59 -0.12; Mo -0.01 0.05 -4.53; N 4.13 -0.57 1.79; Mo 0.00 3.92 -2.34; Mo -3.79 2.61 -0.12; Al -3.07 2.50 2.51; N -0.40 -2.12 4.36; N 2.35 -0.57 4.35; N -4.06 -2.16 1.99; Al 2.35 -3.67 2.50; Mo -4.42 -2.49 -0.13; Mo 4.44 2.62 -0.12; Al -1.30 -0.59 4.98; N 4.17 2.50 2.00; Mo 4.56 -1.25 -2.32; Al 1.43 0.96 5.00; Mo 0.90 -2.53 -4.55; Mo 2.72 0.04 -4.54; Mo 2.72 3.90 -2.34; Mo -2.74 3.90 -2.35; Mo -2.75 0.05 -4.55; Mo -4.59 1.34 -2.34; Mo -0.93 2.62 -4.57; N -3.10 -0.57 4.36; Mo 5.42 0.02 -0.15; Al -3.11 -3.68 2.50; Mo -1.83 -2.52 -4.53; Mo 1.81 2.61 -4.53; N 2.34 2.49 4.37; Al 1.42 -2.12 4.95; Al -1.29 2.50 4.97; N 4.14 -3.70 1.85; N -3.11 2.50 4.39; Al 5.06 -2.14 2.46; N 2.36 -3.67 4.40; Al -1.30 -3.67 4.99; Mo 3.62 -2.53 -4.54; Mo -3.65 2.62 -4.53; Al -5.83 0.97 2.46; Al -4.03 0.96 4.99; Al 4.16 -0.58 4.97; N -3.10 -3.67 4.40; Al -4.03 -2.12 4.95; Al 4.17 2.49 4.96; Mo 4.53 2.62 -4.57; Mo -0.93 -1.24 -6.78; Mo 0.90 1.32 -6.78; N 5.06 -2.12 4.36; N -1.30 -0.58 6.86; Mo 5.44 0.05 -4.54; N 1.42 0.96 6.88; Mo -5.46 3.92 -2.32; Mo 1.80 -1.24 -6.77; Mo -1.84 1.33 -6.77; N 1.43 -2.12 6.84; N -5.81 0.94 4.36; N -1.31 2.49 6.87; Al 4.16 -3.67 4.98; Al -0.38 0.95 7.49; Al -0.37 -2.12 7.47; Mo 3.62 1.33 -6.77; Mo -3.65 -1.24 -6.77; Mo -0.01 3.90 -6.76; Al 2.36 -0.58 7.47; N -1.30 -3.66 6.87; N -4.04 0.96 6.88; N 4.16 -0.58 6.86; Al -3.10 -0.58 7.47; Mo 6.36 -2.53 -4.55; N -4.03 -2.12 6.85; Al 2.34 2.51 7.48; Mo 4.53 -1.24 -6.78; Mo 2.71 3.90 -6.78; Mo -4.56 1.32 -6.78; Mo -2.75 3.90 -6.77; N 4.15 2.49 6.86; Al -3.12 2.51 7.48; Al 2.34 -3.67 7.44; N 4.16 -3.67 6.87; Al -3.12 -3.67 7.44; Mo -0.02 0.05 -9.00; Al 5.08 -2.12 7.46; Mo 0.88 -2.54 -8.99; Mo 2.70 0.05 -9.02; Mo -0.91 2.61 -9.01; Mo -2.76 0.04 -9.02; N -0.37 0.95 9.40; Mo -1.83 -2.52 -8.98; Mo -5.47 3.90 -6.77; Al -5.84 0.95 7.49; Mo 1.80 2.60 -9.01; N -0.35 -2.11 9.36; N 2.38 -0.58 9.35; N -3.08 -0.58 9.35; N 2.34 2.52 9.37; Mo 3.63 -2.52 -8.98; Mo -3.66 2.60 -9.01; Al -1.29 -0.60 10.04; Al 1.44 0.96 10.01; N -3.12 2.52 9.37; N 2.35 -3.69 9.32; Al 1.48 -2.14 9.98; Al -1.32 2.49 10.00; Mo 4.55 2.61 -9.01; N -3.11 -3.69 9.32; Mo 5.44 0.05 -9.00; Al -1.32 -3.63 9.98; Al -4.01 0.96 10.01; N 5.10 -2.11 9.36; Al 4.17 -0.60 10.04; Al -3.98 -2.14 9.98; N -5.83 0.95 9.40; Mo 6.34 -2.54 -8.99; Mo -0.97 -1.31 -11.20; Mo 1.75 -1.24 -11.15; Mo -1.85 1.29 -11.17; Al 4.14 -3.63 9.98; Mo 0.88 1.36 -11.28; Mo 3.61 1.29 -11.17; Mo -3.71 -1.24 -11.15; Mo 0.02 3.96 -11.15; Mo 4.49 -1.31 -11.20; Mo -2.72 3.87 -11.18; Mo 2.74 3.87 -11.18; Mo -4.57 1.36 -11.28; Al -6.77 2.49 10.00; Mo -5.44 3.96 -11.15"}, "run_times": ["relaxations with the learned potential PET-MAD, which propose the guest's sites, 3 runs (128 to 152 atoms): 99 to 225 s each on 16 vCPUs (AMD EPYC, Intel Xeon).", "r²SCAN relaxation, 13 runs (128 to 152 atoms): 151 to 1,055 s each on 8 vCPUs (AMD EPYC, Intel Xeon).", "r²SCAN single point, with a search for lower electronic states, in the DFT code, 3 runs (128 to 152 atoms): 35 to 108 s each on one H200.", "r²SCAN single point, with a search for lower electronic states, in the DFT code, 8 runs (128 to 152 atoms): 604 to 1,051 s each on 16 vCPUs (AMD EPYC, Intel Xeon).", "PBEsol stresses of the perfect crystal, for its lattice, in the DFT code (1 atoms): 5 s on 16 vCPUs (AMD EPYC).", "PBEsol single point, with a search for lower electronic states, in the DFT code, 3 runs (128 to 152 atoms): 22 to 72 s each on one H200.", "PBEsol single point, with a search for lower electronic states, in the DFT code (128 atoms): 269 s on 16 vCPUs (AMD EPYC).", "RPBE stresses of the perfect crystal, for its lattice, in the DFT code (1 atoms): 4 s on 16 vCPUs (AMD EPYC).", "RPBE single point, with a search for lower electronic states, in the DFT code, 3 runs (128 to 152 atoms): 24 to 85 s each on one H200.", "RPBE single point, with a search for lower electronic states, in the DFT code (128 atoms): 164 s on 16 vCPUs (AMD EPYC).", "PBEsol single point, with a search for lower electronic states, in the DFT code, 4 runs (152 to 153 atoms): 24 to 74 s each on one H100.", "RPBE single point, with a search for lower electronic states, in the DFT code, 4 runs (152 to 153 atoms): 39 to 86 s each on one H100.", "r²SCAN relaxation (152 atoms): 31 s on one H200.", "r²SCAN relaxation, 5 runs (152 to 153 atoms): 35 to 48 s each on one H100.", "r²SCAN single point, with a search for lower electronic states, in the DFT code, 3 runs (152 to 153 atoms): 71 to 114 s each on one H100."]}